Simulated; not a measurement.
{"formula": "MgTe", "space_group": "P6_3mc", "property": "the gap and the moments in HISS, a hybrid with two range separations", "method": {"name": "a middle-range hybrid, starting from the crystal as relaxed in r²SCAN+rVV10", "program": "dft", "run_in": "HISS", "in_general": "HISS has exact exchange only at middle range (Lucero et al., 2012). Spin–orbit coupling and zero-point motion are left out. Allowing for those, in our tests it usually beat HSE06 in main-group semiconductors above 1.5 eV (tetrahedral ones mostly within 0.3), copper and silver halides, and wide-gap ionic crystals, though there it stays too narrow. Narrower gaps were too wide, and transition-metal oxides' by up to 3 eV. The DFT code gives the levels and the moments, and our own scripts find the band edges among them.", "caveats": ["Spin–orbit coupling, which is left out, may narrow this gap. In our tests on 257 tellurides, pooled over methods from PBE and r²SCAN to hybrids and G₀W₀, it took 0.2 eV off the gap in the median, and up to 0.6.", "The authors of HISS fitted its three parameters partly to the band gaps of a small set of solids, and this crystal may have been among them."]}, "notes": ["The DFT code calculated the crystal as relaxed in r²SCAN+rVV10, with no atom moved, in HISS, which has exact exchange only at middle range, on PBE: at most 36%, where two electrons are 0.8 Å apart, and none where they meet or are far apart."], "values": {"band_gap_by_HISS_in_eV": 3.77, "excess_of_the_least_direct_gap_over_the_band_gap_by_HISS_in_eV": 0}, "structure": {"cell": {"a": 4.559, "c": 7.426}, "sites": [["Mg", "2b", "1/3", "2/3", 0], ["Te", "2b", "1/3", "2/3", 0.3762]], "relaxed_in": "r²SCAN+rVV10", "starting_structure": "a measured one from the Crystallography Open Database"}, "notes_on_the_results": {"notes": ["Band gap (HISS): 3.77 eV, direct, at Γ. Spin–orbit coupling, which is left out, may narrow this gap. In our tests on 257 tellurides, pooled over methods from PBE and r²SCAN to hybrids and G₀W₀, it took 0.2 eV off the gap in the median, and up to 0.6. r²SCAN+rVV10's own gap is 3.16 eV, and direct."]}, "run_times": {"this_calculation": ["HISS single point with band energies (4 atoms, 48 k-points, bands at 4 k-points): 11 s on 16 vCPUs (AMD EPYC)."]}}